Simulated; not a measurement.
{"formula": "TaO2", "space_group": "I4_1/a", "property": "electric field gradients and quadrupole couplings", "method": {"name": "r²SCAN", "program": "dft", "known_error": "In our tests on 74 crystals, 83 quadrupole couplings of various elements lay typically 10% from the measured ones, and within 25% four times in five, though small ones can be far off."}, "notes": ["The gradients are for atoms at rest. Vzz is the tensor's principal value of largest size. A coupling is the size of eQVzz/h, for the isotope's tabulated quadrupole moment Q (Stone, IAEA, INDC(NDS)-0833, 2021). A site's number counts its element's sites in the structure's order.", "Spin–orbit coupling is left out, which can move the gradients at and beside Ta. In our tests it moved some heavy elements' by next to nothing, and Bi's in Bi₂Se₃ by over half."], "caution": "Some of these results are doubtful; see the notes after them.", "values": {"sites": {"Ta1": {"Vzz_1e21_V_per_m2": -6.95, "asymmetry": 0.98, "isotope": "181Ta", "quadrupole_coupling_size_MHz": 533, "highest_NQR_line_MHz": 102}, "Ta2": {"Vzz_1e21_V_per_m2": 12.1, "asymmetry": 0.92, "isotope": "181Ta", "quadrupole_coupling_size_MHz": 927, "highest_NQR_line_MHz": 180}, "O1": {"Vzz_1e21_V_per_m2": -1.81, "asymmetry": 0.77, "Vzz_axis": "at right angles to c", "isotope": "17O", "quadrupole_coupling_size_MHz": 1.12, "highest_NQR_line_MHz": 0.309}, "O2": {"Vzz_1e21_V_per_m2": -2.69, "asymmetry": 0.67, "Vzz_axis": "at 87° to its shortest bond (to Ta)", "isotope": "17O", "quadrupole_coupling_size_MHz": 1.66, "highest_NQR_line_MHz": 0.465}, "O3": {"Vzz_1e21_V_per_m2": -2.43, "asymmetry": 0.82, "Vzz_axis": "at 89° to its shortest bond (to Ta)", "isotope": "17O", "quadrupole_coupling_size_MHz": 1.51, "highest_NQR_line_MHz": 0.41}, "O4": {"Vzz_1e21_V_per_m2": -1.9, "asymmetry": 0.67, "Vzz_axis": "at right angles to c", "isotope": "17O", "quadrupole_coupling_size_MHz": 1.17, "highest_NQR_line_MHz": 0.328}}}, "structure": {"origin_choice": 2, "cell": {"a": 13.748, "c": 5.946}, "sites": [["Ta", "16f", 0.1152, 0.1244, 0.4745], ["Ta", "16f", 0.1252, 0.3834, 0.2236], ["O", "16f", 0.0121, 0.3742, 0.9901], ["O", "16f", 0.0263, 0.3756, 0.503], ["O", "16f", 0.1249, 0.0246, 0.7488], ["O", "16f", 0.125, 0.012, 0.2574]], "relaxed_in": "r²SCAN", "starting_structure": "a calculated one from the Open Quantum Materials Database"}, "ground_state": {"method": "r²SCAN", "program": "dft", "energy_above_hull_meV_per_atom": 44, "magnetic_order": "none"}, "notes_on_the_results": {"notes": ["By Löwdin's projections, O2's p orbital along the axis of Vzz holds 1.71 electrons, and the two across it 1.64 each on average; O3's p orbital along the axis of Vzz holds 1.70 electrons, and the two across it 1.64 each on average; O4's p orbital along the axis of Vzz holds 1.69 electrons, and the two across it 1.63 each on average. These counts move charge from anions to cations, so they compare only between sites with like neighbours, and to about 0.03 electron. In our tests an imbalance of under 0.2 electron followed the gradient poorly.", "Where the asymmetry is near 1, Vzz's sign and axis say little.", "The remaining notes are on the crystal's structure and ground state.", "At its size, the gap in r²SCAN is typically 20 to 40% too narrow, by our tests, and can be under half the real one."]}, "run_times": {"this_property": ["r²SCAN single point with electric field gradients (48 atoms, 81 k-points): 13 s on 16 vCPUs (AMD EPYC).", "r²SCAN single point (48 atoms, 81 k-points): 19 s on 16 vCPUs (AMD EPYC).", "Together these used 8.5 vCPU-minutes."]}}